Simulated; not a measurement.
{"formula": "LiPb2CeSe4", "space_group": "P2/m", "property": "electric field gradients and quadrupole couplings", "method": {"name": "r²SCAN+rVV10", "program": "dft", "known_error": "In our tests on 74 crystals, none a known magnet or with a U, 83 quadrupole couplings lay typically 10% from the measured ones, but small ones can be far off, and in four salts with nearly degenerate d orbitals Fe's Mössbauer splittings were mostly 1.6 to 3 times too large."}, "notes": ["The gradients are for atoms at rest. Vzz is the tensor's principal value of largest size. A coupling is the size of eQVzz/h, for the isotope's tabulated quadrupole moment Q (Stone, IAEA, INDC(NDS)-0833, 2021). A site's number counts its element's sites in the structure's order.", "Spin–orbit coupling is left out, which can move the gradients at and beside Pb and Ce. In our tests it moved some heavy elements' by next to nothing, and Bi's in Bi₂Se₃ by over half.", "We haven't compared a gradient at Pb1 and Pb2 with measurement, so the known error doesn't cover it.", "The gradients are those of the magnetic state, whose order, uneven filling of the orbitals or slight distortion can give a site a gradient or an asymmetry that the structure's symmetry forbids. Where it makes a site's atoms differ, the largest is given. An NQR line leaves out the hyperfine field of that order, which would split it.", "The remaining notes are on the crystal's structure and ground state.", "r²SCAN leaves the 4f electron of trivalent Ce at the Fermi level, which can make an insulator a metal. A partly filled 4f shell has several states in r²SCAN, and a calculation can end in one that is up to 0.1 eV per atom above the lowest.", "The ground state leaves out spin–orbit coupling, which may narrow or close its gap.", "r²SCAN+rVV10 can choose the wrong magnetic order, or give one to a crystal that really has none."], "caution": "The crystal's structure or ground state is in some doubt; see the notes after the results.", "values": {"sites": {"Li": {"Vzz_1e21_V_per_m2": 0.017, "asymmetry": 0.63, "Vzz_axis": "towards a neighbouring Se", "isotope": "7Li", "quadrupole_coupling_size_MHz": 0.016, "highest_NQR_line_MHz": 0.009}, "Pb1": {"Vzz_1e21_V_per_m2": -11.4, "asymmetry": 0.02}, "Pb2": {"Vzz_1e21_V_per_m2": 7.33, "asymmetry": 0.08}, "Ce": {"Vzz_1e21_V_per_m2": null}, "Se1": {"Vzz_1e21_V_per_m2": 2.95, "asymmetry": 0.51}, "Se2": {"Vzz_1e21_V_per_m2": 2.93, "asymmetry": 0.69}}}, "structure": {"cell": {"a": 7.219, "b": 4.277, "c": 7.459, "beta": 108.84}, "sites": [["Li", "1a", 0, 0, 0], ["Pb", "1f", 0, 0.5, 0.5], ["Pb", "1g", 0.5, 0, 0.5], ["Ce", "1e", 0.5, 0.5, 0], ["Se", "2m", 0.2487, 0, 0.7658], ["Se", "2n", 0.2436, 0.5, 0.2345]], "relaxed_in": "r²SCAN+rVV10", "starting_structure": "a calculated one from the Alexandria database"}, "ground_state": {"method": "r²SCAN+rVV10", "program": "dft", "energy_above_hull_meV_per_atom": null, "magnetic_order": "antiferromagnetic", "kind_of_order_is_decided_in_this_method": false}, "notes_on_the_results": {"notes": ["In 10²¹ V/m², Vzz comes out as −4.79 (asymmetry 0.36) at Ce. That isn't given as a value, since the f shell may be partly filled, and this calculation can't be relied on for which of its orbitals are filled.", "The remaining notes are on the crystal's structure and ground state.", "The magnetic order is undecided, since the lowest states are too close to rank with confidence.", "The gap depends on the order: in r²SCAN+rVV10 and on the same k-points, another state, with a net moment of 1.0 μB per formula unit, has a gap that is 0.09 eV narrower.", "Beside the open 4f shell of trivalent Ce, the gap in r²SCAN+rVV10 usually opens at the 4f levels, and one of this size was typically a third of HSE06's in our tests.", "The f electrons can settle in several states here, and a plain start needn't reach the lowest. So after a first relaxation and search of the magnetic orders, the DFT code searched for it, on coarse settings and with no symmetry imposed. The r²SCAN+rVV10 structure and order were then found again, starting from that search's orbitals. A lower state may still exist, as in a larger cell. The crystal isn't compared with competing phases, since their orbitals weren't searched in that way. The ground state wasn't run with spin–orbit coupling, since such a run can't be started from chosen orbitals here."]}, "run_times": {"this_property": ["r²SCAN+rVV10 single point with electric field gradients (16 atoms, 105 k-points, spin-polarised): 5.0 min on 4 vCPUs (Intel Xeon)."]}}